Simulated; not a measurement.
{"formula": "Ba3BN3", "space_group": "P4/mmm", "property": "electronic permittivity and Born charges", "method": {"name": "HSE06 perturbation theory, with the ions held, on the structure from r²SCAN", "program": "dft", "known_error": "In our tests of HSE06 on 19 crystals without moments, the electronic permittivity was typically 2% from the measured one, and at worst 35% too low."}, "notes": ["Those differ slightly, which adds to the error of any difference between the runs, and can by itself fail a check.", "The indices and the reflectance, at normal incidence, hold well below the gap and above the vibrations, and the polarisability is by Clausius and Mossotti's relation. A single permittivity is a mean over directions, and the single index and the reflectance follow from the mean electronic permittivity. The principal indices are listed lowest first, and the birefringence is their spread.", "Tensors have x along a and y in the plane of a and b, and a Born tensor is that of the atom at its site's listed position, with a row for each direction of the field. An element's sites are numbered in the structure's order."], "caution": "Some of these results are doubtful; see the notes after them.", "structure": {"cell": {"a": 4.127, "c": 8.67}, "sites": [["Ba", "1a", 0, 0, 0], ["Ba", "2h", 0.5, 0.5, 0.29], ["B", "1b", 0, 0, 0.5], ["N", "1c", 0.5, 0.5, 0], ["N", "2g", 0, 0, 0.3439]], "relaxed_in": "r²SCAN", "starting_structure": "a calculated one from the Open Quantum Materials Database"}, "values": {"electronic_permittivity": 5.13, "refractive_index": 2.26, "principal_refractive_indices": [2.108, 2.108, 2.549], "birefringence": 0.44, "reflectance_below_the_gap": 0.15, "electronic_polarisability_Å3_per_formula_unit": 20.4, "electronic_permittivity_tensor": [[4.45, 0, 0], [0, 4.45, 0], [0, 0, 6.5]], "born_charges_e": [{"site": "Ba1", "mean": 2.79, "tensor": [[2.84, 0, 0], [0, 2.84, 0], [0, 0, 2.7]]}, {"site": "Ba2", "mean": 2.62, "tensor": [[2.37, 0, 0], [0, 2.37, 0], [0, 0, 3.12]]}, {"site": "B", "mean": 1.02, "tensor": [[-0.43, 0, 0], [0, -0.43, 0], [0, 0, 3.92]]}, {"site": "N1", "mean": -4.02, "tensor": [[-3.4, 0, 0], [0, -3.4, 0], [0, 0, -5.26]]}, {"site": "N2", "mean": -2.52, "tensor": [[-1.88, 0, 0], [0, -1.88, 0], [0, 0, -3.8]]}]}, "ground_state": {"method": "r²SCAN", "program": "dft", "energy_above_hull_meV_per_atom": 8, "magnetic_order": "none"}, "notes_on_the_results": {"notes": ["The field's k-mesh was a little too coarse. So HSE06's response is corrected by two thirds of the change that r²SCAN shows from that mesh to a converged one, since HSE06's electronic permittivity changed by about that share in our tests. Uncorrected, the mean electronic permittivity is 5.07.", "Where the gap without exact exchange is narrow or closed, as it is here, HSE06's electronic permittivity can be far off.", "The structure's stability wasn't tested in HSE06. In r²SCAN a vibration at Γ is imaginary, at 122i cm⁻¹.", "The remaining notes are on the crystal's structure and ground state.", "At its size, the gap in r²SCAN is typically 20 to 40% too narrow, by our tests, and can be under half the real one."]}, "run_times": {"this_property": ["HSE06 single point (7 atoms, 64 k-points): 8 s on 16 vCPUs (AMD EPYC).", "HSE06 DFPT permittivity and Born charges with their ground state (7 atoms, 64 k-points): 3.6 min on 16 vCPUs (AMD EPYC).", "r²SCAN DFPT permittivity and Born charges with their ground state (7 atoms, 64 k-points): 38 s on 4 vCPUs (AMD EPYC).", "r²SCAN DFPT permittivity and Born charges with their ground state (7 atoms, 144 k-points, 864-point k-mesh for the density and further k-points of its own for the field's response): 17 s on 16 vCPUs (AMD EPYC).", "Together these used 67 vCPU-minutes."]}}